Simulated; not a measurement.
{"material": "amorphous Zr₄₀Hf₃₂Al₂₈ oxide", "family": "amorphous high-κ oxides", "design": {"base": "Al", "second": "Hf", "second_percent": 32, "third": "Zr", "third_percent": 40, "fourth": null, "fourth_percent": 0, "nitrogen": 0}, "nominal_atomic_percent": {"Al": 9.79, "Hf": 11.19, "O": 65.03, "Zr": 13.99}, "method": "One cell of this glass, which learned potentials quenched from the melt and DFT then relaxed. One cell's values scatter about the glass's. Springs kept the hot anions from pairing. So fast a quench leaves more disorder than a real glass has, and the composition may really crystallise or unmix. VASP then calculated the cells in r²SCAN+rVV10 at one k-point, without spin. A cell counts as relaxed if no force is over 0.15 eV/Å. A learned potential proposes how the ions follow a strain or a field, and directions in which it slides are pinned. That can leave one cell's modulus a fifth too high. The moduli are Voigt's averages, an upper bound. Neighbours are counted within 1.32 times the cation's usual distance to its three nearest anions, and their means are over the cations. The mean bond length averages each kind of bond's median. The formation energy is from the elements' crystals and molecules, whose runs had their own cutoff and k-meshes, with no correction. The electrons' responses are plain r²SCAN's. The spectrum is of independent electrons on a finer mesh, with the empty bands raised by HSE06's shift. Tauc's line is fitted where α is 30,000 to 200,000 per cm, and no gap is given where it ends well below the cells' lowest transitions. The index is at 633 nm, from ε∞ in a finite field, with that spectrum's dispersion.", "check_against_measurements": {"summary": "Against measurements on dense films and bulk glasses of oxides and oxynitrides, this method's mean error, and its root-mean-square error in a change, were: density 1% low and 5% (45 cases); Young's modulus 18% low and 21% (29 cases); index 1% high and 3% (34 cases); dielectric constant κ 3% low and 37% (76 cases); Tauc gap 13% low and 23% (31 cases, and 1 with no value). Over amorphous materials of all sorts, they were 1% high and 2% for 50 bond lengths, and 1% high and 13% for 53 coordination numbers. No formation energy or thermal conductivity was compared.", "properties": {"density": {"bar": "met", "least_change_taken_as_resolved": "12%"}, "Young's modulus": {"bar": "missed, with an error in a change of 21% (23% among films), against a bar of 11% and 64% for predicting no change", "least_change_taken_as_resolved": "26%"}, "refractive index": {"bar": "missed, with an error in a change of 4.1% among films, against a bar of 3.5% and 19% for predicting no change", "least_change_taken_as_resolved": "7%"}, "dielectric constant κ": {"bar": "missed, with an error in a change of 37% (45% among films), against a bar of 15% and 90% for predicting no change", "least_change_taken_as_resolved": "57%"}, "Tauc gap": {"bar": "missed, with an error in a change of 23%, against a bar of 9% and 39% for predicting no change", "least_change_taken_as_resolved": "26%"}, "mean bond length": {"bar": "missed, with an error in a change of 2.7% among films, against a bar of 2% and 22% for predicting no change", "least_change_taken_as_resolved": "4%"}, "mean coordination number": {"bar": "missed, with an error in a change of 13% (15% among films), against a bar of 10% and 69% for predicting no change", "least_change_taken_as_resolved": "17%"}}}, "known_limit": "In the comparison with measurements, five of nine films with much La or Zr had a calculated κ of 1.6 to 1.8 times the measured one, though two of LaLuO₃ had a third too little. So a rise in κ that comes from adding either may not be real.", "atoms_in_the_cell": {"Al": 10, "Hf": 11, "O": 65, "Zr": 14}, "density_g_per_cm3": 6.557, "youngs_modulus_gpa": 134.323, "mean_coordination": 6.114, "mean_bond_length_angstrom": 2.065, "formation_energy_ev_per_atom": -3.568, "static_dielectric_constant": 20.544, "refractive_index": 2.071, "tauc_gap_ev": 5.341, "bulk_modulus_gpa": 99.121, "shear_modulus_gpa": 52.711, "electronic_dielectric_constant": 4.167, "hse06_gap_between_levels_at_gamma_ev": 5.031, "failures": [], "structure_from_the_learned_potential": {"cubic_cell_side_angstrom": 10.502, "positions_angstrom": {"Al": [[8.6, 7.469, 1.319], [2.641, 2.643, 5.598], [6.281, 6.461, 2.695], [2.146, 2.38, 1.112], [0.117, 1.345, 6.875], [5.672, 1.211, 5.346], [5.257, 7.265, 5.291], [7.242, 1.245, 10.424], [5.225, 2.223, 7.945], [4.434, 1.507, 0.289]], "Hf": [[8.126, 4.338, 0.453], [2.399, 9.136, 1.052], [0.723, 5.654, 1.084], [7.949, 3.274, 7.747], [6.811, 9.54, 7.187], [8.845, 10.431, 4.5], [9.954, 5.908, 8.408], [5.871, 8.634, 10.165], [8.412, 6.508, 5.142], [9.295, 9.642, 9.381], [4.436, 5.126, 0.102]], "O": [[8.136, 5.362, 7.262], [10.107, 6.638, 6.321], [6.823, 7.632, 1.336], [4.728, 0.257, 4.061], [0.969, 5.225, 9.666], [0.498, 4.6, 7.271], [2.976, 4.297, 6.535], [3.859, 4.227, 8.969], [3.947, 3.091, 0.914], [4.511, 8.917, 1.247], [2.034, 6.77, 7.45], [8.757, 9.516, 7.328], [3.717, 6.12, 4.712], [6.013, 3.865, 7.302], [7.218, 10.129, 9.393], [1.699, 2.071, 7.248], [1.739, 3.915, 2.021], [1.213, 5.952, 3.516], [6.956, 10.289, 5.173], [3.763, 3.549, 4.115], [4.858, 6.319, 6.862], [2.958, 0.701, 0.859], [1.608, 2.402, 9.893], [9.299, 8.456, 4.98], [2.775, 5.918, 0.973], [9.087, 4.016, 9.189], [2.281, 1.162, 4.743], [9.247, 6.22, 0.196], [0.041, 0.103, 5.649], [10.282, 9.852, 3.091], [1.26, 3.692, 4.932], [9.004, 1.062, 10.279], [2.818, 9.062, 9.542], [0.748, 10.189, 0.182], [5.178, 9.157, 8.322], [2.38, 9.08, 3.078], [7.354, 5.123, 2.173], [7.745, 10.393, 2.671], [6.422, 5.631, 4.562], [1.465, 8.075, 5.21], [4.093, 1.382, 9.04], [2.238, 9.661, 7.113], [4.325, 2.207, 6.265], [9.022, 9.056, 0.767], [9.027, 7.033, 3.014], [6.272, 1.044, 7.074], [7.593, 2.597, 1.36], [9.128, 1.91, 3.583], [9.788, 4.241, 1.747], [0.87, 7.675, 1.416], [9.114, 2.168, 6.695], [6.699, 2.406, 9.206], [0.189, 0.215, 8.251], [7.336, 7.652, 8.979], [4.747, 6.944, 9.519], [10.308, 7.939, 8.646], [6.338, 2.744, 4.678], [4.332, 8.695, 5.897], [5.827, 0.582, 0.823], [8.995, 4.543, 4.428], [0.75, 1.739, 2.069], [6.462, 5.046, 9.976], [5.777, 7.907, 3.668], [6.923, 7.612, 6.19], [4.912, 5.559, 2.123]], "Zr": [[0.18, 3.31, 3.354], [2.848, 9.852, 4.902], [0.426, 7.982, 3.446], [1.986, 3.831, 8.453], [4.882, 4.373, 5.608], [7.628, 3.491, 3.39], [5.834, 9.736, 2.738], [0.194, 8.755, 6.737], [9.704, 0.541, 1.599], [3.495, 8.075, 7.79], [3.174, 5.119, 2.995], [2.064, 0.466, 9.06], [1.565, 5.719, 5.784], [6.37, 6.129, 8.169]]}}, "structure_relaxed_by_dft": {"cubic_cell_side_angstrom": 10.484, "positions_angstrom": {"Al": [[8.579, 7.454, 1.298], [2.643, 2.646, 5.588], [6.284, 6.449, 2.684], [2.142, 2.371, 1.116], [0.134, 1.323, 6.854], [5.663, 1.219, 5.35], [5.25, 7.255, 5.28], [7.238, 1.244, 10.408], [5.215, 2.243, 7.949], [4.431, 1.503, 0.303]], "Hf": [[8.112, 4.308, 0.434], [2.382, 9.1, 1.054], [0.711, 5.645, 1.087], [7.932, 3.25, 7.704], [6.79, 9.529, 7.182], [8.834, 10.414, 4.511], [9.953, 5.884, 8.386], [5.848, 8.662, 10.166], [8.395, 6.484, 5.142], [9.265, 9.62, 9.347], [4.441, 5.157, 0.1]], "O": [[8.129, 5.346, 7.232], [10.093, 6.623, 6.315], [6.801, 7.604, 1.311], [4.709, 0.272, 4.069], [0.968, 5.199, 9.652], [0.506, 4.578, 7.245], [2.99, 4.292, 6.536], [3.868, 4.216, 8.971], [3.945, 3.085, 0.938], [4.491, 8.893, 1.267], [2.013, 6.763, 7.453], [8.742, 9.508, 7.294], [3.699, 6.114, 4.696], [5.998, 3.875, 7.297], [7.2, 10.136, 9.365], [1.704, 2.065, 7.229], [1.724, 3.913, 2.003], [1.189, 5.941, 3.487], [6.927, 10.273, 5.169], [3.779, 3.528, 4.104], [4.842, 6.325, 6.859], [2.954, 0.69, 0.851], [1.607, 2.392, 9.88], [9.28, 8.428, 4.965], [2.764, 5.922, 0.971], [9.068, 3.997, 9.148], [2.258, 1.179, 4.725], [9.219, 6.19, 0.188], [0.07, 0.074, 5.636], [10.252, 9.838, 3.095], [1.29, 3.72, 4.911], [8.998, 1.063, 10.246], [2.807, 9.027, 9.533], [0.745, 10.17, 0.196], [5.154, 9.174, 8.32], [2.349, 9.074, 3.078], [7.329, 5.087, 2.163], [7.731, 10.366, 2.679], [6.404, 5.64, 4.563], [1.476, 8.044, 5.198], [4.093, 1.382, 9.035], [2.245, 9.646, 7.1], [4.32, 2.195, 6.264], [8.989, 9.041, 0.753], [8.986, 7.018, 2.994], [6.291, 1.077, 7.077], [7.581, 2.56, 1.356], [9.118, 1.894, 3.589], [9.757, 4.217, 1.741], [0.838, 7.665, 1.404], [9.113, 2.141, 6.655], [6.696, 2.43, 9.212], [0.195, 0.207, 8.238], [7.324, 7.687, 8.949], [4.742, 6.952, 9.499], [10.277, 7.916, 8.637], [6.341, 2.749, 4.694], [4.332, 8.686, 5.883], [5.82, 0.545, 0.811], [8.979, 4.532, 4.414], [0.759, 1.735, 2.076], [6.458, 5.062, 9.962], [5.775, 7.891, 3.659], [6.911, 7.597, 6.189], [4.903, 5.558, 2.118]], "Zr": [[0.181, 3.309, 3.351], [2.828, 9.846, 4.905], [0.416, 7.968, 3.441], [1.99, 3.821, 8.441], [4.877, 4.368, 5.599], [7.617, 3.458, 3.372], [5.823, 9.73, 2.758], [0.202, 8.722, 6.735], [9.695, 0.539, 1.588], [3.5, 8.055, 7.785], [3.171, 5.093, 2.983], [2.069, 0.459, 9.056], [1.568, 5.72, 5.765], [6.375, 6.14, 8.151]]}}, "run_times": ["melt and quench on the learned potential PET-MAD-S 1.6 (with VASP's single points, to correct its pressure), 6 runs (100 to 103 atoms): 8,563 to 9,561 s each on 4 vCPUs (AMD EPYC).", "r²SCAN+rVV10 relaxation in VASP, 6 runs (100 to 103 atoms): 291 to 661 s each on 16 vCPUs (AMD EPYC, Intel Xeon).", "r²SCAN response to a field in VASP, 4 runs (100 to 103 atoms): 1,400 to 1,988 s each on 16 vCPUs (AMD EPYC).", "r²SCAN+rVV10 force constants in VASP, 4 runs (100 to 103 atoms): 592 to 829 s each on 16 vCPUs (AMD EPYC, Intel Xeon).", "r²SCAN+rVV10 elastic constants in VASP, 6 runs (100 to 103 atoms): 756 to 1,063 s each on 16 vCPUs (AMD EPYC, Intel Xeon).", "HSE06 levels in VASP, 4 runs (100 to 103 atoms): 240 to 320 s each on 16 vCPUs (AMD EPYC).", "r²SCAN optical spectrum in VASP, 4 runs (100 to 103 atoms): 515 to 825 s each on 16 vCPUs (AMD EPYC, Intel Xeon)."]}